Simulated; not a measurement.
{"formula": "SrAl2Ge2", "space_group": "P-3m1", "property": "surface energy and work function", "of": {"face": "(1 0 -1 1)", "termination": "Al, with Ge at 0.76 Å beneath it as cut"}, "method": {"name": "r²SCAN on a slab", "program": "dft", "known_error": "In our r²SCAN tests, work functions were 0.2 eV too low on average and up to 0.7 (37 faces of 16 crystals), and five elements' mean surface energies within 21% of measurement; compounds' are untested."}, "notes": ["The surface stress is rough: in our test on one face of a metal, it went from 0.8 to 1.9 N/m with the mesh and the thickness.", "The slab is bare and stoichiometric. A learned potential (PET-OMat) chose its cut and starting positions, from which r²SCAN relaxed it. A reconstruction may have been missed, and no other thickness was tried."], "caution": "Some of these results are doubtful; see the notes after them.", "structure": {"cell": {"a": 4.226, "c": 7.472}, "sites": [["Sr", "1a", 0, 0, 0], ["Al", "2d", "1/3", "2/3", 0.3762], ["Ge", "2d", "1/3", "2/3", 0.7265]], "relaxed_in": "r²SCAN", "starting_structure": "a calculated one from the Materials Project", "slab": {"atoms": 25, "thickness_A": 16.4, "surface_cell": {"a": 4.23, "b": 8.58, "gamma": 75.8}}}, "values": {"surface_energy_J_per_m2": 0.58, "work_function_eV": 3.38, "tensile_surface_stress_averaged_over_directions_N_per_m": 0.4, "outer_atoms_move_out_from_slab_middle_A": {"Al": -0.39}}, "ground_state": {"method": "r²SCAN", "program": "dft", "energy_above_hull_meV_per_atom": 0, "magnetic_order": "none"}, "notes_on_the_results": {"notes": ["Those differ slightly, which adds to the error of any difference between the runs, and can by itself fail a check.", "The cut breaks 5.7 Al–Ge (2.56 Å) and 5.7 Sr–Ge (3.18 Å) bonds per nm², besides 2.8 Al–Al (3.06 Å) contacts, for the two new faces together.", "The remaining notes are on the crystal's structure and ground state.", "Learned potentials relaxed some other structures of this formula and put them higher, and DFT didn't calculate them, so one may still be lower.", "The ground state's bands, in r²SCAN, touch or overlap only slightly, and that functional can close a real gap."]}, "run_times": {"this_property": ["The learned potential PET-OMat, first guess at the structure, which DFT may not use (5 atoms): 14 s on 4 vCPUs (AMD EPYC).", "The learned potential PET-OMat, screening and relaxations of candidate slabs, 3 runs (at most 112 atoms): from 23 s (1 face) to 3.6 min (12 faces) on 16 vCPUs (AMD EPYC), summing to 4.6 min.", "r²SCAN relaxation in a fixed cell, 5 runs (cell with vacuum): from 7 s (10 atoms, 81 k-points, 4 steps) to 39 s (40 atoms, 25 k-points, 5 steps) on 16 vCPUs (AMD EPYC), summing to 2.2 min.", "r²SCAN single point, 5 runs: from 15 s (10 atoms, 936 k-points) to 52 s (40 atoms, 56 k-points, cell with vacuum) on 16 vCPUs (AMD EPYC), summing to 2.9 min.", "r²SCAN single point, 4 runs: from 14 s (10 atoms, 169 k-points, cell with vacuum) to 62 s (5 atoms, 1,872 k-points) on 4 vCPUs (AMD EPYC), summing to 2.5 min.", "r²SCAN single point with band energies (10 atoms, 169 k-points, bands at 16 k-points, cell with vacuum): 18 s on 4 vCPUs (AMD EPYC).", "r²SCAN single point with band energies (40 atoms, 56 k-points, bands at 16 k-points, cell with vacuum): 71 s on 16 vCPUs (AMD EPYC).", "r²SCAN single point (20 atoms, 104 k-points, cell with vacuum): 38 s on 16 vCPUs (AMD EPYC).", "Together these used 3.3 vCPU-hours.", "These runs were for 5 cuts of its faces together."]}}